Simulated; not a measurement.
{"title": "Selective deposition: HfCl₄ [hafnium tetrachloride] on a layer of the inhibitor MeSO₃H [methanesulfonic acid] on bare W(110)", "layer": {"each_molecule_binds_by": "MeSO₃H → CH₃SO₃* + ½ H₂", "molecules_in_the_full_cell": 9, "molecules_per_nm2": 6.1, "note": "The layer is taken as given here, whether or not it would form and last at a process's temperature."}, "notation": "A star marks what is bound to the surface, and an inhibitor's group is written as its formula in square brackets.", "series": [{"series": "Selective deposition: HfCl₄ [hafnium tetrachloride] on a layer of MeSO₃H [methanesulfonic acid] on each surface", "what_changes": "the surface"}, {"series": "Selective deposition: each precursor on a layer of MeSO₃H [methanesulfonic acid] on bare W(110)", "what_changes": "the precursor"}, {"series": "Selective deposition: HfCl₄ [hafnium tetrachloride] on a layer of each inhibitor on bare W(110)", "what_changes": "the inhibitor"}], "method": {"slab": "The slab was cut from the bulk crystal, with 4 atomic layers. The lowest 2 are held at the bulk's places. Its pattern was then repeated in a wider cell. Learned potentials proposed the layer's packing. For this record DFT relaxed all but the 42 held atoms of the slab's 156 (W₈₄C₉H₂₇S₉O₂₇), in a periodic cell of 12.94 by 12.94 Å at 118° (1.48 nm²) that is 30 Å high. Those atoms and that height are the full layer's.", "dft": "Plane-wave PAW DFT, with a cutoff of 540 eV (around which the plane waves fade out), a 2×2 mesh of k-points shifted from Γ by 0.5 and 0.5 of a step, Gaussian smearing of 0.2 eV and a dipole correction. Each gas is one molecule in a box, at the same cutoff. Structures were converged on r²SCAN+rVV10's own forces, to 0.05 eV/Å, or at worst 0.1, unless a doubt says otherwise, by our optimiser, in which a learned potential only chooses the next point. Each energy is then a single point with a search for lower electronic states, magnetic ones included. The values in optB88-vdW and rev-vdW-DF2 are such single points on r²SCAN+rVV10's structures, and not those methods' own minima or saddles.", "search": "The structures were proposed by the potential PET-MAD (PET-MAD-S 1.6, learned from r²SCAN without spin), with D3(BJ) added. For binding, the whole precursor was dropped on the layer from up to 32 starts, and the lowest were briefly annealed with the layer. A reaction's own start counts as bound too, unless the potential's way in to it has a hump that would hinder it. A lower start behind such a hump is noted, or listed as a reaction if it binds by over 1.8 eV. Each search's energies count from the lowest, in DFT, of a few forms of the layer alone, among them any lower one that it had itself made. These reactions were searched, unless a note says otherwise: the sort that is fastest on the clean face and up to two others, at the roomiest places that the layer leaves, and the likeliest of a few sorts of attack on the inhibitor. For each, the precursor was lowered into the layer from up to 32 starts, held with its bonds half made, and annealed. The lowest structures were climbed to saddles, or scanned along those bonds. Where the top was low, the precursor was also drawn back out by stages, to look for a higher point on its way in. DFT then converged the best path's top and its products, but didn't follow the path between them. A saddle has a negative curvature in DFT along the reacting bonds, and may have soft unstable motions besides. Where none was reached, the top is a structure that springs held, without the springs' energy, which can lie above or below the true saddle. Where the way in has a top too, the values are for the one whose free energy at 500 K is estimated to be higher, and each rate takes whichever is higher by its own method and temperature. A second learned potential also annealed some of the best structures, and its structure is used where DFT found that clearly lower. A lower pose or path, or another reaction altogether, may exist.", "states": "All of these are r²SCAN+rVV10's, unless a key names another method. An atom's number is its place in the cell, and a bonded neighbour is any atom within about 1.3 times the sum of the covalent radii, which at a saddle can be a mere contact. Energies count from the surface before the step, with any arriving gas far away. The dipole is the whole cell's, and is positive where its positive end is on top. The room above a site is the mean distance to the inhibitors' nearest heavy atom from points 1.5, 3 and 4.5 Å above it, each counted up to 6 Å. Positions are those of the precursor and the atoms that hold it, with the vacuum along +z.", "rates": "Rates are by transition-state theory, from each named method's energies on r²SCAN+rVV10's structures, with a value for each temperature. The spread is the range of the methods' logarithms. rev-vdW-DF2 and optB88-vdW are close kin, so their agreement shows little. Gases are ideal, with their translation, rigid rotation, symmetry number and spin. Vibrations from the clean face are r²SCAN+rVV10's harmonic ones for the same sort of state without the inhibitor, so they leave out any entropy that crowding takes. Estimated vibrations come from a rule of ours, which turns a gas's rigid motions into soft vibrations and is fitted to calculated ones, so their prefactors are only typical ones. On 919 calculated states, most of them outside that fit, it misses the free energy's thermal part by 12% on average (about 13-fold in a rate at 280 °C), and by far more with bulky ligands, so it's shifted to match a like calculated state where there is one. Every site is taken to cover 0.2 nm², to match the calculated one, to ignore its neighbours and to trap each molecule that strikes it while it's empty. Desorption follows from that by detailed balance. “At once” marks a constant over kT/h, about 10¹³ s⁻¹, where this theory fails and no spread is given. A reaction's rate is how fast an unreacted site is converted for good, if that were its only reaction. A product can fall back until its by-product leaves, or until a further step uses it up, which is assumed to take a second. Only the time that a site spends unreacted is counted, so a rate can exceed that step's. The rate includes the wait for a molecule, so it can't exceed the collisions, and methods that all reach that limit may still differ on the barrier. Tunnelling, other conformers and a weakly bound molecule's free gliding are left out, so the spread isn't the whole error. These are single steps on an ideal face, and not rates of growth."}, "known_errors": ["This method's transition states missed our check against measurements: r²SCAN+rVV10 put 18 of 19, mostly of small molecules on silicon and metals, lower against the gas than experiments do, and was off by 0.38 eV on average (76% of their mean size, or 3.7 decades in a rate at 250 °C), and rev-vdW-DF2 by 0.30 eV (59%). A second check judged r²SCAN+rVV10's mean errors by pass marks that we fixed beforehand. Its measurements are mostly of small molecules, and its desorptions mostly of weakly bound ones, near 200 K. The 55 free-energy barriers to desorption from metals were 22% off, mostly too high, which passes, but is no better than guessing one value for all (rev-vdW-DF2 was 30% off, mostly too low, and misses). Without Au and Ag r²SCAN+rVV10's error is 32%, which would miss. The 31 on bare oxides and graphite were 18% off, which passes (rev-vdW-DF2 was 29% off, and misses). The 20 prefactors of desorption were 1.5 decades off, mostly too high, which only just passes, but is no better than guessing one value for all. The 16 free-energy barriers to a first reaction on metals were 26% off, mostly too low, which misses (rev-vdW-DF2 was 26% off, mostly too low, and misses). The 14 free-energy barriers to a layer's decomposition on metals were 51% off, mostly too high, which misses, and is no better than guessing one value for all (rev-vdW-DF2 was 50% off, and misses). The worst was four times too high, in a perfect layer that left its fragments no free site, and 3 more layers gave no value. The 10 chances that a precursor reacts at a collision were 4.2 decades off, too high in 8, which misses, and is no better than guessing one value for all (rev-vdW-DF2 was 4.0 decades off, too high in 8, and misses). About half of those references are our estimates from the dose that saturates a face, whereas the calculation is for its best site. The 12 chances that H₂ or CH₄ reacts at a collision with a metal were 1.6 decades off, too high in 12, which passes (rev-vdW-DF2 was 1.0 decades off, too high in 10, and passes). The 43 full layers' densities were 27% off, which misses. On metals the outcome was right for 42 of 43 molecules that react on heating, and 18 of 27 that leave whole, which misses. Another 5 of its slowest cases hadn't ended. No rate was checked for a precursor of Mo, Ru or Hf, on a native oxide, or for any precursor on a layer.", "The layer is one packing in a small periodic cell, on an ideal slab, and a missing molecule repeats in every cell. A real layer has a range of gaps, and boundaries and dirt, and can spread aside to make room. A co-reactant can also change it, as by hydrolysing a silane's remaining ligands. So these numbers don't say whether a real film grows. No barrier in a layer has been checked against a measurement.", "Forty cases on layers were searched again, from another seed and with twice the effort. In r²SCAN+rVV10, 76 bound states moved by 0.06 eV on average (5% of the binding), and three were lower by 0.2 to 0.9 eV. 126 reactions' tops moved by 0.15 eV (13% of their mean distance from the gas's level): 12 were lower by 0.2 to 1.3 eV, and 14 higher by 0.2 to 1.0. So the fastest rate at 250 °C moved over a hundredfold on 17 of 75 faces. Both searches share their potentials and their rules for sites, and can miss the same path.", "Outside the rates, energies are electronic ones, extrapolated to no smearing, with no zero-point, thermal or entropy terms and no spin–orbit coupling. They hold for this slab and coverage, and the slab's size wasn't varied for this case.", "These are calculated steps on ideal slabs, and no forecast of whether or where a film grows, even where the methods agree. A rule that we built on such steps called 22 of 50 published cases of selective deposition rightly (44%), where always saying “no selectivity” gets 25."], "on_the_full_layer": {"the_layer_alone": {"room_above_the_roomiest_site_Å": 1.2, "work_function_eV": 3.09, "dipole_e_Å": 1.6}, "binding": {"value": {"quantity": "adsorption energy of the whole precursor, which is negative where it binds", "eV": {"r²SCAN+rVV10": -1.1, "optB88-vdW": -1.13, "rev-vdW-DF2": -0.92}, "agreement": "The slab's 3 methods with dispersion agree on the sign, and span 0.21 eV, or 19% of r²SCAN+rVV10's value."}, "held_by": "bonding of its Hf to an inhibitor's O", "shortest_distances_Å": {"its Hf to an inhibitor's O": 2.2}, "height_of_its_Hf_above_the_undisturbed_layer's_highest_heavy_atom_Å": 2.3, "bader_charge_of_the_bound_molecule_e": -0.08}, "reactions": [{"sort": "scission of its Hf–Cl bond", "equation": "HfCl₄ → HfCl₃* + Cl*"}, {"sort": "an attack at the O that anchors the inhibitor, with a ligand going to the face's W", "equation": "[CH₃O₃S]* + HfCl₄ → Cl* + [CH₃O₃S]HfCl₃*"}], "rates": {"celsius": [150, 250, 350], "gas_pressure_Pa": 10, "log10_collisions_with_a_site_per_second": [4.2, 4.1, 4.1], "the_whole_molecule": {"vibrations": "estimated", "entropy_of_adsorption_J_per_mol_K_at_250_C_and_1_bar": -200, "desorption": {"log10_prefactor_per_second_at_250_C": 18.3, "arrhenius_activation_energy_eV_at_250_C": {"r²SCAN+rVV10": 1.04, "rev-vdW-DF2": 0.86, "optB88-vdW": 1.07}, "log10_rate_constant_per_second": {"r²SCAN+rVV10": [5.9, 8.3, 9.9], "rev-vdW-DF2": [8.0, 10.0, 11.3], "optB88-vdW": [5.5, 8.0, 9.6], "spread": [2.5, 2.0, 1.7]}}, "log10_share_of_sites_taken_if_it_did_not_react": {"r²SCAN+rVV10": [-1.8, -4.2, -5.8], "rev-vdW-DF2": [-3.9, -5.9, -7.3], "optB88-vdW": [-1.4, -3.9, -5.6], "spread": [2.5, 2.0, 1.7]}}, "reactions": [{"equation": "HfCl₄ → HfCl₃* + Cl*"}, {"equation": "[CH₃O₃S]* + HfCl₄ → Cl* + [CH₃O₃S]HfCl₃*, where the inhibitor's group is in square brackets", "vibrations": "estimated", "over_its_transition_state_from_the_bound_molecule": {"log10_prefactor_per_second_at_250_C": 13.1, "log10_rate_constant_per_second": {"r²SCAN+rVV10": [-19.0, -12.9, -8.7], "rev-vdW-DF2": [-19.6, -13.4, -9.1], "optB88-vdW": [-19.6, -13.3, -9.1], "spread": [0.6, 0.5, 0.4]}}, "log10_rate_per_site_per_second_if_it_were_the_only_reaction": {"r²SCAN+rVV10": [-20.8, -17.1, -14.5], "rev-vdW-DF2": [-23.5, -19.3, -16.4], "optB88-vdW": [-21.0, -17.2, -14.6], "spread": [2.7, 2.2, 1.9]}}]}}, "on_the_layer_with_one_molecule_missing": {"the_layer_alone": {"room_above_the_roomiest_site_Å": 1.1, "work_function_eV": 2.85, "dipole_e_Å": 1.8}, "binding": {"value": {"quantity": "adsorption energy of the whole precursor, which is negative where it binds", "eV": {"r²SCAN+rVV10": -1.28, "optB88-vdW": -1.3, "rev-vdW-DF2": -1.08}, "agreement": "The slab's 3 methods with dispersion agree on the sign, and span 0.22 eV, or 17% of r²SCAN+rVV10's value."}, "held_by": "bonding of its Hf to an inhibitor's O", "shortest_distances_Å": {"its Hf to an inhibitor's O": 2.17}, "height_of_its_Hf_above_the_undisturbed_layer's_highest_heavy_atom_Å": 2.1, "bader_charge_of_the_bound_molecule_e": -0.06}, "reactions": [{"sort": "scission of its Hf–Cl bond", "equation": "HfCl₄ → HfCl₃* + Cl*"}, {"sort": "an attack at the O that anchors the inhibitor, with a ligand going to the face's W", "equation": "[CH₃O₃S]* + HfCl₄ → Cl* + [CH₃O₃S]HfCl₃*", "outcome": "DFT converged a saddle. On the way in between the inhibitors, the potential found no hump that lay above both its own top of the reaction and a level 1.1 eV under the gas.", "doubts": ["Some of these results are doubtful; see the notes after them."], "values": [{"quantity": "energy of the saddle, from the layer and the gas apart", "eV": {"r²SCAN+rVV10": -0.63, "optB88-vdW": -0.59, "rev-vdW-DF2": -0.29}, "agreement": "The slab's 3 methods with dispersion agree on the sign, and span 0.34 eV, or 54% of r²SCAN+rVV10's value."}, {"quantity": "barrier, from the bound precursor to the saddle", "eV": {"r²SCAN+rVV10": 0.65, "optB88-vdW": 0.7, "rev-vdW-DF2": 0.79}, "agreement": "The slab's 3 methods with dispersion span 0.14 eV, or 22% of r²SCAN+rVV10's value."}, {"quantity": "reaction energy with all the products on the surface, from the layer and the gas apart", "eV": {"r²SCAN+rVV10": -0.61, "optB88-vdW": -0.7, "rev-vdW-DF2": -0.43}, "agreement": "The slab's 3 methods with dispersion agree on the sign, and span 0.27 eV, or 44% of r²SCAN+rVV10's value."}], "states": [{"state": "the reaction's top", "energy_eV": -0.63, "lengths_Å": {"Hf149–O111": 3.74, "Hf149–Cl150": 3.14, "Cl150–W80": 2.94}, "height_of_its_Hf_above_the_undisturbed_layer's_highest_heavy_atom_Å": 0.5, "bonded_neighbours_Å": {"W80": "10 W at 2.63 to 3.17, Cl150 2.94", "O111": "S110 1.47, W75 2.22", "Hf149": "O89 2.05, O113 2.09, Cl153 2.32, Cl151 2.37, Cl152 2.39, Cl150 3.14", "Cl150": "W76 2.58, W81 2.69, W80 2.94, Hf149 3.14"}, "bader_charges_e": {"W80": 0.07, "O111": -1.39, "Hf149": 2.57, "Cl150": -0.69}, "work_function_eV": 3.63, "dipole_e_Å": 1.17}, {"state": "the products on the surface", "energy_eV": -0.61, "lengths_Å": {"Hf149–O111": 2.23, "Hf149–Cl150": 4.22, "Cl150–W80": 2.61}, "height_of_its_Hf_above_the_undisturbed_layer's_highest_heavy_atom_Å": 1.2, "bonded_neighbours_Å": {"W80": "Cl150 2.61, 10 W at 2.63 to 3.18", "O111": "S110 1.50, Hf149 2.23", "Hf149": "O89 2.16, O113 2.21, O111 2.23, Cl153 2.36, Cl151 2.36, Cl152 2.37, S110 2.83", "Cl150": "W81 2.45, W76 2.56, W80 2.61"}, "bader_charges_e": {"W80": 0.12, "O111": -1.39, "Hf149": 2.59, "Cl150": -0.63}, "work_function_eV": 3.99, "dipole_e_Å": 0.87}], "notes_on_the_results": {"doubts": ["Its saddle wasn't followed down to the reactants and the products."]}}], "rates": {"celsius": [150, 250, 350], "gas_pressure_Pa": 10, "log10_collisions_with_a_site_per_second": [4.2, 4.1, 4.1], "the_whole_molecule": {"vibrations": "estimated", "entropy_of_adsorption_J_per_mol_K_at_250_C_and_1_bar": -200, "desorption": {"log10_prefactor_per_second_at_250_C": 18.3, "arrhenius_activation_energy_eV_at_250_C": {"r²SCAN+rVV10": 1.22, "rev-vdW-DF2": 1.02, "optB88-vdW": 1.23}, "log10_rate_constant_per_second": {"r²SCAN+rVV10": [3.7, 6.5, 8.4], "rev-vdW-DF2": [6.1, 8.5, 10.0], "optB88-vdW": [3.6, 6.4, 8.3], "spread": [2.5, 2.1, 1.7]}}, "log10_share_of_sites_taken_if_it_did_not_react": {"r²SCAN+rVV10": [-0.1, -2.4, -4.3], "rev-vdW-DF2": [-2.0, -4.3, -6.0], "optB88-vdW": [-0.1, -2.3, -4.2], "spread": [1.9, 2.0, 1.8]}}, "reactions": [{"equation": "HfCl₄ → HfCl₃* + Cl*"}, {"equation": "[CH₃O₃S]* + HfCl₄ → Cl* + [CH₃O₃S]HfCl₃*, where the inhibitor's group is in square brackets", "note": "By r²SCAN+rVV10 at 150 °C its product mostly falls back, so its rate rests on the assumed further step, and would be higher if that is quicker.", "vibrations": "estimated", "over_its_transition_state_from_the_bound_molecule": {"log10_prefactor_per_second_at_250_C": 13.1, "log10_rate_constant_per_second": {"r²SCAN+rVV10": [4.9, 6.4, 7.5], "rev-vdW-DF2": [3.1, 5.0, 6.3], "optB88-vdW": [4.2, 5.9, 7.1], "spread": [1.8, 1.4, 1.2]}}, "log10_rate_per_site_per_second_if_it_were_the_only_reaction": {"r²SCAN+rVV10": [-8.2, -8.8, -9.6], "rev-vdW-DF2": [-9.7, -10.5, -11.1], "optB88-vdW": [-7.2, -8.0, -8.9], "spread": [2.5, 2.5, 2.2]}}]}}, "run_times": ["annealing of the layer with the learned potential PET-MAD and D3(BJ), 2 runs (148 to 156 atoms): 309 to 320 s each on 16 vCPUs (AMD EPYC).", "search for the precursor's poses on the layer with the learned potential PET-MAD and D3(BJ), 2 runs (153 to 161 atoms): 496 to 530 s each on 16 vCPUs (AMD EPYC).", "search for the precursor's reaction in the layer with the learned potential PET-MAD and D3(BJ), 4 runs (153 to 161 atoms): 1,730 to 2,632 s each on 16 vCPUs (AMD EPYC, Intel Xeon).", "r²SCAN+rVV10 relaxation of a molecule in the DFT code, with the learned potential PET-MAD choosing the steps (5 atoms): 19 s on 8 vCPUs (AMD EPYC).", "r²SCAN+rVV10 single point of a molecule in the DFT code, with a search for lower electronic states (5 atoms): 35 s on 8 vCPUs (AMD EPYC).", "r²SCAN+rVV10 relaxation, with the learned potential PET-MAD choosing the steps, 14 runs (148 to 161 atoms): 200 to 2,004 s each on 16 vCPUs (AMD EPYC, Intel Xeon).", "anneals by molecular dynamics, and relaxations with a learned potential, and not DFT, 9 runs (153 to 161 atoms): 61 to 215 s each on one shared H100.", "r²SCAN+rVV10 single point, with a search for lower electronic states, 13 runs (148 to 161 atoms): 1,066 to 6,074 s each on 16 vCPUs (AMD EPYC, Intel Xeon).", "r²SCAN+rVV10 search for a saddle in the DFT code, with the learned potential PET-MAD choosing the steps, 5 runs (153 to 161 atoms): 436 to 2,893 s each on 16 vCPUs (AMD EPYC, Intel Xeon).", "rev-vdW-DF2 single point, with a search for lower electronic states, 12 runs (148 to 161 atoms): 552 to 3,054 s each on 16 vCPUs (AMD EPYC, Intel Xeon).", "optB88-vdW single point, with a search for lower electronic states, 12 runs (148 to 161 atoms): 532 to 3,222 s each on 16 vCPUs (AMD EPYC, Intel Xeon).", "rev-vdW-DF2 single point of a molecule in the DFT code, with a search for lower electronic states (5 atoms): 25 s on 8 vCPUs (AMD EPYC).", "optB88-vdW single point of a molecule in the DFT code, with a search for lower electronic states (5 atoms): 25 s on 8 vCPUs (AMD EPYC).", "a run of the DFT code that needed more memory, 2 runs (161 atoms): 762 to 1,967 s each on 16 vCPUs (Intel Xeon).", "rev-vdW-DF2 single point, with a search for lower electronic states (161 atoms): 392 s on 32 vCPUs (AMD EPYC).", "optB88-vdW single point, with a search for lower electronic states (161 atoms): 454 s on 32 vCPUs (Intel Xeon).", "r²SCAN+rVV10 held relaxation, with the learned potential PET-MAD choosing the steps (153 atoms): 277 s on 16 vCPUs (Intel Xeon)."]}